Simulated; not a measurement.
{"formula": "SrMn3Ge2", "space_group": "P6_3/mmc", "property": "electric field gradients and quadrupole couplings", "method": {"name": "r²SCAN", "program": "dft", "known_error": "In our tests on 74 crystals, none a known magnet or with a U, 83 quadrupole couplings lay typically 10% from the measured ones, but small ones can be far off, and in four salts with nearly degenerate d orbitals Fe's Mössbauer splittings were mostly 1.6 to 3 times too large."}, "notes": ["The gradients are for atoms at rest. Vzz is the tensor's principal value of largest size. A coupling is the size of eQVzz/h, for the isotope's tabulated quadrupole moment Q (Stone, IAEA, INDC(NDS)-0833, 2021). A site's number counts its element's sites in the structure's order.", "The gradients are those of the magnetic state, whose order, uneven filling of the orbitals or slight distortion can give a site a gradient or an asymmetry that the structure's symmetry forbids. Where it makes a site's atoms differ, the largest is given. An NQR line leaves out the hyperfine field of that order, which would split it.", "The remaining notes are on the crystal's structure and ground state.", "r²SCAN can give a metal moments that are too large, or that the real one lacks, and can choose the wrong order.", "r²SCAN's large moments on Mn made several metals' volumes over 5% too large in our tests."], "caution": "Some of these results are doubtful; see the notes after them.", "values": {"sites": {"Sr": {"Vzz_1e21_V_per_m2": -2.71, "asymmetry": 0.0, "isotope": "87Sr", "quadrupole_coupling_size_MHz": 20.0, "highest_NQR_line_MHz": 3.33}, "Mn1": {"Vzz_1e21_V_per_m2": 2.7, "asymmetry": 0.0, "Vzz_axis": "along c", "isotope": "55Mn", "quadrupole_coupling_size_MHz": 21.5, "highest_NQR_line_MHz": 6.46}, "Mn2": {"Vzz_1e21_V_per_m2": 2.84, "asymmetry": 0.0, "Vzz_axis": "along c (towards a neighbouring Ge)", "isotope": "55Mn", "quadrupole_coupling_size_MHz": 22.7, "highest_NQR_line_MHz": 6.8}, "Ge": {"Vzz_1e21_V_per_m2": 3.24, "asymmetry": 0.0, "isotope": "73Ge", "quadrupole_coupling_size_MHz": 15.4, "highest_NQR_line_MHz": 2.56}}}, "structure": {"cell": {"a": 4.308, "c": 14.939}, "sites": [["Sr", "2b", 0, 0, 0.25], ["Mn", "2a", 0, 0, 0], ["Mn", "4f", "1/3", "2/3", 0.0695], ["Ge", "4f", "1/3", "2/3", 0.6085]], "relaxed_in": "r²SCAN", "starting_structure": "a calculated one from the Alexandria database"}, "ground_state": {"method": "r²SCAN", "program": "dft", "energy_above_hull_meV_per_atom": 58, "magnetic_order": "ferrimagnetic"}, "notes_on_the_results": {"notes": ["By Löwdin's projections, Mn1's d orbitals hold 5.54 electrons, and dxy + dx²−y² − (dxz + dyz)/2 − dz² is +0.04, with z along the axis of Vzz; Mn2's d orbitals hold 5.55 electrons, and dxy + dx²−y² − (dxz + dyz)/2 − dz² is +0.05, with z along the axis of Vzz. These counts move charge from anions to cations, so they compare only between sites with like neighbours, and to about 0.03 electron. A positive imbalance makes Vzz more positive, but uneven p orbitals, which aren't counted, often outweigh it.", "At Sr and Ge, a coarser mesh of k-points may change the gradient by up to a quarter, or by 0.04 × 10²¹ V/m² where it is small."]}, "run_times": {"this_property": ["r²SCAN single point with electric field gradients, 2 runs (12 atoms, spin-polarised): 61 s (576 k-points) and 67 s (1,125 k-points) on 16 vCPUs (Intel Xeon).", "r²SCAN single point (12 atoms, 576 k-points, spin-polarised): 64 s on 16 vCPUs (Intel Xeon).", "Together these used 51 vCPU-minutes."]}}